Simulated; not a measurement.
{"formula": "TiPO4", "space_group": "Cmcm", "property": "surface energy and band edges", "of": {"face": "(1 3 0)", "termination": "P, with 2 O at 0.76 Å, O at 1.60 Å, O at 2.14 Å, P at 2.37 Å, 2 Ti at 2.48 Å and O at 2.82 Å beneath it as cut"}, "method": {"name": "r²SCAN+U (U = 1.4 eV on Ti) on a slab", "program": "dft"}, "notes": ["The cut isn't flat, but goes round some atoms.", "The cut breaks 10.5 P–O (1.56 Å) bonds per nm², for the two new faces together.", "In the slab, the orbitals that have a U started from the crystal's own filling. The free atoms were slightly shaken. The outer ions' other fillings weren't searched, and one may lie lower.", "The slab is bare and stoichiometric. A learned potential (PET-OMat) chose its cut and starting positions, from which r²SCAN+U relaxed it.", "The remaining notes are on the crystal's structure and ground state.", "r²SCAN+U can choose the wrong magnetic order, or give one to a crystal that really has none.", "A U can give moments to a compound with one d electron that really has none, as it does the metal SrVO₃, and VO₂, whose ions really pair."], "caution": "Some of these results are doubtful; see the notes after them.", "structure": {"cell": {"a": 5.305, "b": 7.932, "c": 6.434}, "sites": [["Ti", "4a", 0, 0, 0], ["P", "4c", 0, 0.3496, 0.25], ["O", "8f", 0, 0.2423, 0.0541], ["O", "8g", 0.2411, 0.4617, 0.25]], "relaxed_in": "r²SCAN+U (U = 1.4 eV on Ti)", "starting_structure": "a measured one from the Crystallography Open Database", "slab": {"atoms": 72, "thickness_A": 14.2, "surface_cell": {"a": 6.43, "b": 8.89, "gamma": 90.0}}}, "values": {"surface_energy_J_per_m2": null, "ionisation_energy_eV": null, "electron_affinity_eV": null}, "ground_state": {"method": "r²SCAN+U", "program": "dft", "energy_above_hull_meV_per_atom": 0, "magnetic_order": "antiferromagnetic"}, "notes_on_the_results": {"notes": ["The slab, or the cell that it's set against, may not have kept the crystal's state of spins and orbitals. More than 3.5 Å below the face, neighbouring atoms move 0.5 Å against each other as the slab relaxes, so it may no longer be a piece of this crystal. So its figures are unreliable, and none is given as a value."], "on_the_method": {"known_error": "None applies, since it gives no value."}}, "run_times": {"this_property": ["The learned potential PET-OMat, first guess at the structure, which DFT may not use (24 atoms): 8 s on 4 vCPUs (AMD EPYC).", "The learned potential PET-OMat, screening and relaxations of candidate slabs, 4 runs: from 2.4 min (at most 96 atoms, 1 face) to 12 min (at most 200 atoms, 5 faces) on 16 vCPUs, summing to 23 min.", "r²SCAN+U relaxation in a fixed cell, 8 runs (spin-polarised): from 44 s (24 atoms, 56 k-points, 6 steps) to 6.4 min (120 atoms, 6 k-points, cell with vacuum, 8 steps) on 16 vCPUs (Intel Xeon), summing to 24 min.", "r²SCAN+U single point, 10 runs (spin-polarised): from 6 s (24 atoms, 60 k-points) to 3.4 min (120 atoms, 8 k-points, cell with vacuum) on 16 vCPUs, summing to 10 min.", "r²SCAN+U single point with band energies, 2 runs (spin-polarised, cell with vacuum): 3.7 min (72 atoms, 20 k-points, bands at 29 k-points) and 7.5 min (120 atoms, 8 k-points, bands at 17 k-points) on 16 vCPUs (Intel Xeon).", "r²SCAN+U single point with band energies (24 atoms, 30 k-points, bands at 1 k-point, spin-polarised): 28 s on 4 vCPUs (Intel Xeon).", "HSE06 single point with band energies (24 atoms, 30 k-points, bands at 2 k-points, spin-polarised): 60 s on 16 vCPUs (Intel Xeon).", "HSE06 single point (48 atoms, 6 k-points, spin-polarised, cell with vacuum): 9.4 min on 16 vCPUs (AMD EPYC).", "HSE06 single point, unfinished (72 atoms, 4 k-points, spin-polarised, cell with vacuum): 13 h on 16 vCPUs (AMD EPYC).", "Together these used 221 vCPU-hours.", "These runs were for 3 cuts of its faces together."]}}